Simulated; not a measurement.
{"formula": "CdZn3Te4", "space_group": "P-43m", "property": "self-trapping of a carrier as a small polaron", "of": {"carrier": "hole"}, "method": {"name": "r²SCAN+rVV10 supercell at one k-point, searched from several distortions in PBEsol, with the carrier's self-interaction avoided by taking its energy from an orbital of the distorted, neutral cell and its forces from a run with a twentieth of it", "program": "VASP 6.6.1, with our DFT code for the permittivities", "known_error": "In 34 cases in oxides and halides, of which only three were free holes, it agreed with measurement on whether a carrier traps itself."}, "notes": ["A starting distortion around a single atom was calculated for Te, and for no other element.", "The values leave out spin–orbit coupling.", "The remaining notes are on the crystal's structure and ground state.", "The gap in r²SCAN+rVV10 is typically 20 to 30% too narrow, by our tests.", "With spin–orbit coupling a gap in r²SCAN+rVV10 is usually too narrow, so it needn't be nearer the real one than the gap without."], "structure": {"cell": {"a": 6.192}, "sites": [["Cd", "1a", 0, 0, 0], ["Zn", "3c", 0, 0.5, 0.5], ["Te", "4e", 0.2598, 0.2598, 0.2598]], "relaxed_in": "r²SCAN+rVV10", "starting_structure": "an ordered model of a disordered alloy, made by putting other elements into a structure from the Materials Project or the Crystallography Open Database and relaxing it with the learned potential PET-OMat"}, "values": {"trapping_energy_eV": 0.0}, "ground_state": {"method": "r²SCAN+rVV10", "program": "our DFT code", "energy_above_hull_meV_per_atom": 11, "magnetic_order": "none"}, "notes_on_the_results": {"notes": ["The supercell has 48 atoms, and its images lie 10.7 Å apart. In that cell, at one mean-value k-point, away from Γ, VASP relaxed three starting distortions with PBEsol, in which none bound the hole, and then the likeliest of them with r²SCAN+rVV10. In r²SCAN+rVV10, at that k-point, the undistorted cell's highest filled orbital is 79% on Te, 15% on Zn and 6% on Cd, counting only what lies within spheres about the atoms.", "No self-trapped hole was found. From the likeliest starting structure it spread too far to count as localised in both functionals, even when the forces that it exerts on the atoms were artificially increased. So the trapping energy is given as 0. A large polaron, wider than the cell, isn't ruled out."]}, "run_times": {"this_property": ["Our DFT code, r²SCAN single point, 2 runs (8 atoms): 6 s (54 k-points) and 10 s (256 k-points) on 4 vCPUs (AMD EPYC).", "Our DFT code, r²SCAN single point with band energies, 2 runs (8 atoms, 54 k-points): 9 s (bands at 8 k-points) and 10 s (bands at 19 k-points) on 4 vCPUs (AMD EPYC).", "Our DFT code, r²SCAN DFPT Γ-point phonons, permittivity and Born charges with their ground state (8 atoms, 54 k-points, 6×6×6 k-mesh for the density and further k-points of its own for the field's response): 75 s on 4 vCPUs (AMD EPYC)."]}}